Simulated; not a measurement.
{"material": "amorphous Si₆₄Al₃₆ oxynitride with 10% N", "family": "silicate glasses and oxynitrides", "design": {"base": "Al", "second": "Si", "second_percent": 64, "third": null, "third_percent": 0, "fourth": null, "fourth_percent": 0, "nitrogen": 10}, "nominal_atomic_percent": {"Al": 13.17, "N": 6.34, "O": 57.07, "Si": 23.41}, "method": "One cell of this glass, which learned potentials quenched from the melt and DFT then relaxed. One cell's values scatter about the glass's. Springs kept the hot anions from pairing. So fast a quench leaves more disorder than a real glass has, and the composition may really crystallise or unmix. VASP then calculated the cells in r²SCAN+rVV10 at one k-point, without spin. A cell counts as relaxed if no force is over 0.15 eV/Å. A learned potential proposes how the ions follow a strain or a field, and directions in which it slides are pinned. That can leave one cell's modulus a fifth too high. The moduli are Voigt's averages, an upper bound. Neighbours are counted within 1.32 times the cation's usual distance to its three nearest anions, and their means are over the cations. The mean bond length averages each kind of bond's median. The formation energy is from the elements' crystals and molecules, whose runs had their own cutoff and k-meshes, with no correction. The electrons' responses are plain r²SCAN's. The spectrum is of independent electrons on a finer mesh, with the empty bands raised by HSE06's shift. Tauc's line is fitted where α is 30,000 to 200,000 per cm, and no gap is given where it ends well below the cells' lowest transitions. The index is at 633 nm, from ε∞ in a finite field, with that spectrum's dispersion.", "check_against_measurements": {"summary": "Against measurements on dense films and bulk glasses of oxides and oxynitrides, this method's mean error, and its root-mean-square error in a change, were: density 1% low and 5% (45 cases); Young's modulus 18% low and 21% (29 cases); index 1% high and 3% (34 cases); dielectric constant κ 3% low and 37% (76 cases); Tauc gap 13% low and 23% (31 cases, and 1 with no value). Over amorphous materials of all sorts, they were 1% high and 2% for 50 bond lengths, and 1% high and 13% for 53 coordination numbers. No formation energy or thermal conductivity was compared.", "properties": {"density": {"bar": "met", "least_change_taken_as_resolved": "12%"}, "Young's modulus": {"bar": "missed, with an error in a change of 21% (23% among films), against a bar of 11% and 64% for predicting no change", "least_change_taken_as_resolved": "26%"}, "refractive index": {"bar": "missed, with an error in a change of 4.1% among films, against a bar of 3.5% and 19% for predicting no change", "least_change_taken_as_resolved": "7%"}, "dielectric constant κ": {"bar": "missed, with an error in a change of 37% (45% among films), against a bar of 15% and 90% for predicting no change", "least_change_taken_as_resolved": "57%"}, "Tauc gap": {"bar": "missed, with an error in a change of 23%, against a bar of 9% and 39% for predicting no change", "least_change_taken_as_resolved": "26%"}, "mean bond length": {"bar": "missed, with an error in a change of 2.7% among films, against a bar of 2% and 22% for predicting no change", "least_change_taken_as_resolved": "4%"}, "mean coordination number": {"bar": "missed, with an error in a change of 13% (15% among films), against a bar of 10% and 69% for predicting no change", "least_change_taken_as_resolved": "17%"}}}, "atoms_in_the_cell": {"Al": 14, "N": 6, "O": 58, "Si": 23}, "density_g_per_cm3": 2.498, "youngs_modulus_gpa": 100.689, "mean_coordination": 4.054, "mean_bond_length_angstrom": 1.697, "formation_energy_ev_per_atom": -2.808, "static_dielectric_constant": 5.244, "refractive_index": 1.565, "tauc_gap_ev": 6.263, "bulk_modulus_gpa": 74.578, "shear_modulus_gpa": 39.487, "electronic_dielectric_constant": 2.415, "hse06_gap_between_levels_at_gamma_ev": 4.678, "failures": [], "structure_from_the_learned_potential": {"cubic_cell_side_angstrom": 11.063, "positions_angstrom": {"Al": [[9.111, 4.725, 2.389], [4.302, 6.099, 2.66], [2.382, 3.256, 8.339], [7.406, 2.836, 3.371], [5.516, 9.968, 8.559], [0.796, 6.476, 3.136], [10.354, 9.268, 4.387], [10.465, 3.001, 10.021], [3.282, 8.411, 2.331], [7.194, 6.154, 7.918], [6.917, 5.554, 4.701], [2.711, 2.06, 10.696], [6.957, 3.362, 6.655], [4.152, 8.574, 6.236]], "N": [[9.237, 10.675, 4.274], [1.918, 9.109, 9.523], [0.637, 10.495, 4.677], [0.632, 7.586, 7.178], [7.32, 5.217, 9.506], [8.618, 0.348, 1.703]], "O": [[3.131, 0.362, 5.254], [3.312, 4.716, 8.006], [5.797, 0.546, 8.924], [5.624, 3.125, 2.633], [7.094, 5.125, 6.43], [9.693, 8.244, 5.586], [3.427, 6.937, 9.378], [4.972, 7.792, 2.709], [3.679, 2.725, 0.888], [8.746, 6.95, 7.62], [2.213, 2.398, 6.834], [5.02, 5.209, 4.087], [3.763, 2.273, 9.172], [9.164, 6.906, 10.469], [6.954, 9.65, 3.17], [1.176, 6.47, 4.853], [1.48, 3.0, 9.833], [0.566, 9.737, 0.757], [10.639, 5.318, 2.835], [8.374, 2.497, 6.686], [2.887, 9.841, 3.145], [6.228, 3.186, 5.039], [0.002, 8.251, 3.034], [6.269, 3.063, 8.369], [8.028, 5.385, 1.193], [0.279, 0.047, 9.505], [7.943, 4.509, 3.766], [8.79, 2.933, 2.17], [10.548, 4.641, 10.777], [4.261, 9.624, 7.516], [9.481, 0.335, 7.653], [10.584, 2.707, 8.227], [7.145, 1.196, 3.756], [8.568, 2.801, 9.951], [5.359, 8.728, 5.088], [6.123, 3.244, 11.023], [5.459, 6.585, 7.785], [10.763, 1.504, 3.024], [9.229, 8.877, 1.203], [6.882, 8.914, 8.939], [8.925, 10.505, 10.148], [0.521, 6.754, 9.55], [2.63, 6.753, 2.766], [7.128, 7.129, 4.082], [3.079, 8.245, 0.665], [2.449, 0.372, 10.956], [10.577, 1.727, 5.679], [6.888, 9.772, 0.43], [4.753, 1.79, 6.782], [4.673, 5.126, 1.311], [10.301, 8.97, 8.47], [4.773, 9.126, 10.107], [0.184, 7.053, 0.942], [6.571, 7.221, 0.004], [3.26, 6.98, 6.687], [2.509, 8.811, 5.457], [10.592, 1.925, 0.398], [3.628, 2.855, 4.617]], "Si": [[9.793, 1.892, 7.104], [4.962, 3.548, 4.119], [10.61, 6.204, 10.713], [9.767, 1.652, 1.721], [6.372, 8.668, 10.454], [1.765, 7.362, 5.985], [10.777, 8.538, 1.429], [5.099, 1.844, 8.373], [3.31, 8.328, 10.179], [8.446, 10.193, 0.588], [7.783, 6.124, 10.869], [3.936, 6.17, 8.045], [7.206, 3.566, 9.813], [1.326, 10.417, 10.529], [0.769, 8.125, 8.773], [3.354, 1.822, 5.898], [7.942, 10.965, 3.278], [10.569, 0.689, 4.432], [5.0, 3.575, 1.076], [6.177, 8.374, 3.769], [2.246, 10.263, 4.553], [9.937, 10.589, 8.932], [9.94, 7.819, 7.069]]}}, "structure_relaxed_by_dft": {"cubic_cell_side_angstrom": 11.061, "positions_angstrom": {"Al": [[9.107, 4.724, 2.401], [4.297, 6.106, 2.657], [2.387, 3.249, 8.346], [7.4, 2.838, 3.372], [5.517, 9.959, 8.556], [0.797, 6.478, 3.128], [10.364, 9.264, 4.381], [10.48, 2.995, 10.017], [3.277, 8.418, 2.33], [7.197, 6.155, 7.919], [6.913, 5.552, 4.711], [2.715, 2.06, 10.7], [6.947, 3.363, 6.656], [4.152, 8.567, 6.243]], "N": [[9.239, 10.666, 4.265], [1.925, 9.118, 9.514], [0.64, 10.496, 4.694], [0.633, 7.583, 7.174], [7.32, 5.216, 9.507], [8.602, 0.358, 1.704]], "O": [[3.149, 0.356, 5.261], [3.328, 4.704, 8.014], [5.805, 0.539, 8.919], [5.626, 3.127, 2.633], [7.093, 5.124, 6.433], [9.698, 8.242, 5.578], [3.423, 6.933, 9.378], [4.962, 7.797, 2.712], [3.681, 2.733, 0.89], [8.745, 6.951, 7.621], [2.216, 2.388, 6.846], [5.007, 5.215, 4.088], [3.768, 2.267, 9.18], [9.161, 6.912, 10.47], [6.942, 9.652, 3.17], [1.184, 6.471, 4.843], [1.478, 2.988, 9.837], [0.552, 9.732, 0.737], [10.638, 5.316, 2.838], [8.366, 2.501, 6.682], [2.878, 9.846, 3.145], [6.222, 3.198, 5.039], [0.021, 8.254, 3.029], [6.274, 3.062, 8.373], [8.037, 5.379, 1.194], [0.28, 0.054, 9.489], [7.936, 4.51, 3.77], [8.789, 2.937, 2.178], [10.553, 4.637, 10.756], [4.251, 9.622, 7.522], [9.472, 0.335, 7.648], [10.581, 2.703, 8.224], [7.145, 1.202, 3.772], [8.58, 2.797, 9.948], [5.358, 8.716, 5.094], [6.134, 3.239, 11.025], [5.463, 6.592, 7.781], [10.756, 1.491, 3.019], [9.218, 8.879, 1.215], [6.884, 8.906, 8.937], [8.931, 10.503, 10.152], [0.516, 6.764, 9.544], [2.622, 6.754, 2.75], [7.12, 7.119, 4.07], [3.077, 8.253, 0.666], [2.448, 0.374, 10.962], [10.568, 1.727, 5.673], [6.879, 9.776, 0.427], [4.761, 1.806, 6.783], [4.69, 5.134, 1.314], [10.301, 8.976, 8.462], [4.773, 9.122, 10.103], [0.176, 7.047, 0.941], [6.566, 7.218, 0.014], [3.258, 6.977, 6.691], [2.515, 8.806, 5.455], [10.588, 1.914, 0.394], [3.624, 2.852, 4.617]], "Si": [[9.785, 1.891, 7.098], [4.956, 3.55, 4.116], [10.607, 6.202, 10.704], [9.759, 1.653, 1.719], [6.37, 8.663, 10.456], [1.766, 7.361, 5.981], [10.769, 8.536, 1.426], [5.107, 1.844, 8.379], [3.306, 8.327, 10.177], [8.437, 10.197, 0.592], [7.781, 6.123, 10.87], [3.941, 6.166, 8.046], [7.216, 3.566, 9.813], [1.325, 10.423, 10.518], [0.775, 8.132, 8.766], [3.357, 1.82, 5.901], [7.933, 10.965, 3.285], [10.568, 0.683, 4.433], [5.009, 3.578, 1.074], [6.173, 8.373, 3.767], [2.25, 10.263, 4.56], [9.933, 10.59, 8.928], [9.942, 7.812, 7.064]]}}, "run_times": ["melt and quench on the learned potential PET-MAD-S 1.6 (with VASP's single points, to correct its pressure), 6 runs (96 to 101 atoms): 5,903 to 10,333 s each on 4 vCPUs (AMD EPYC).", "r²SCAN+rVV10 relaxation in VASP, 6 runs (96 to 101 atoms): 230 to 440 s each on 16 vCPUs (AMD EPYC, Intel Xeon).", "r²SCAN response to a field in VASP, 4 runs (96 to 101 atoms): 594 to 1,672 s each on 16 vCPUs (AMD EPYC, Intel Xeon).", "r²SCAN+rVV10 force constants in VASP, 4 runs (96 to 101 atoms): 362 to 1,010 s each on 16 vCPUs (AMD EPYC, Intel Xeon).", "r²SCAN+rVV10 elastic constants in VASP, 6 runs (96 to 101 atoms): 547 to 1,157 s each on 16 vCPUs (AMD EPYC, Intel Xeon).", "HSE06 levels in VASP, 4 runs (96 to 101 atoms): 84 to 161 s each on 16 vCPUs (AMD EPYC, Intel Xeon).", "r²SCAN optical spectrum in VASP, 4 runs (96 to 101 atoms): 323 to 688 s each on 16 vCPUs (AMD EPYC, Intel Xeon)."]}